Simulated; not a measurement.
{"title": "H* + H* → H₂(g), at the two atoms of the upper terrace's last dimer (Si–H and Si–H) on Si(001)-2×1 with rebonded SB steps", "sort": "recombinative desorption", "process": "epitaxy on Si from the vapour, or its doping, pretreatment or contamination", "equation": "H* + H* → H₂(g)", "surface": "Si(001)-2×1 with rebonded SB steps: a strip of the top layer, three dimers long, that repeats every eight surface spacings. The steps cross its dimer rows, and the lower terrace's first atoms are bonded to their edges. It is clean but for the reacting site. The site is the two atoms of the upper terrace's last dimer (Si and Si), which each bear H. In the equation, * marks a group on the surface.", "series": [{"series": "recombinative desorption, as the site changes (reaction: H* + H* → H₂(g); crystal: Si; face: (001)-2×1 with rebonded SB steps; cover of the other sites: none)", "what_changes": "the site", "here": "at the two atoms of the upper terrace's last dimer (Si–H and Si–H)"}, {"series": "recombinative desorption, as the reaction changes (crystal: Si; face: (001)-2×1 with rebonded SB steps; cover of the other sites: none; site: the two atoms of the upper terrace's last dimer)", "what_changes": "the reaction", "here": "H* + H* → H₂(g), at the two atoms of the upper terrace's last dimer (Si–H and Si–H)"}, {"series": "recombinative desorption, as the cover of the other sites changes (reaction: H* + H* → H₂(g); crystal: Si; face: (001)-2×1 with rebonded SB steps; at the two atoms of the upper terrace's last dimer (Si–H and Si–H))", "what_changes": "the cover of the other sites", "here": "none"}, {"series": "recombinative desorption, as the site's atoms change (reaction: H* + H* → H₂(g); crystal: Si; face: (001)-2×1 with rebonded SB steps; cover of the other sites: none; site: the two atoms of the upper terrace's last dimer)", "what_changes": "the site's atoms", "here": "at the two atoms of the upper terrace's last dimer (Si–H and Si–H)"}], "method": {"slab": "The slab has 7 atomic layers, and was built at the bulk's r²SCAN+rVV10 lattice constants. Its lowest two layers are held, as is the underside's ending of H. The top's reconstruction and cover were chosen, and weren't tested against others. For this record DFT relaxed all but the 128 held atoms of the slab's 270 (Si₂₀₄H₆₆), in a periodic cell of 15.37 by 30.75 Å at 90° (4.73 nm²) that is 22.5 Å high.", "dft": "Plane-wave PAW DFT in our DFT code, with a cutoff of 510 eV (around which the plane waves fade out), the single k-point (0.25, 0.25), Gaussian smearing of 0.02 eV and a dipole correction. Each gas is one molecule in a box, at the same cutoff. Structures were converged on r²SCAN+rVV10's own forces, to 0.03 eV/Å unless a doubt says otherwise, by our optimiser, in which a learned potential only chooses the next point. Each energy is then a single point with a search for lower electronic states, magnetic ones included. The values in HSE06-D3(BJ), rev-vdW-DF2 and RPBE are such single points on r²SCAN+rVV10's structures, and not those methods' own minima or saddles. RPBE has no dispersion term, so can put a state that dispersion binds, as it does a large adsorbed molecule, far too high.", "search": "Paths were searched with the potential PET-MAD (PET-MAD-S 1.6, learned from r²SCAN without spin), with D3(BJ) added. From 3 choices of reacting atoms it relaxed 97 poses with the bonds half made, tried to climb from 4 of them to saddles, and drove the bonds from 10 other starts, and found 14 paths, repeats included. 2 of the lowest paths were then tried in DFT. The record gives one that runs downhill from the gas if there is one, and otherwise the lowest, preferring those without side reactions. Each saddle has a negative curvature in DFT, and was followed down on both sides. A lower path, or another reaction altogether, may exist.", "zero_point_terms": "They are harmonic, from the vibrations of 8 atoms at and around the reacting bonds, with all the others held. Each is for r²SCAN+rVV10's own states, and needn't suit a method whose value is between others.", "warnings": "The optimiser's points go through the program's interface for dynamics, which can warn of a trajectory's energy whenever the search jumps to an unrelated structure. A real change of electronic state at a given structure shows against its single point, and is then listed as a doubt."}, "known_errors": ["This sort of step missed our check against measurements. Against 6 measured barriers to the desorption of H₂ from Si, Ge and diamond, and of HCl and HBr from Ge, with zero-point terms added and the lowest of our mechanisms for each, r²SCAN+rVV10 was off by 0.33 eV on average (15% of their mean size), and too high in 4. On the same structures the error was 0.34 eV (15%) in HSE06-D3(BJ), 0.43 eV (19%) in rev-vdW-DF2, 0.49 eV (21%) in RPBE. Of 8 differences over 0.3 eV between those cases, r²SCAN+rVV10 had the right sign in 8, and was off by 0.63 eV (39%) on average. Most of the references rest on desorption peaks with an assumed prefactor, and are uncertain by about 15%. The largest misses, on diamond, are each for one mechanism. ", "In 94 random steps of this kind, a second search with two to four times the tries found a path more than 0.1 eV lower, or one with no barrier, in 6, where barriers averaged 1.0 eV. Six slower ones hadn't ended, and neither search can find a mechanism that wasn't among its routes.", "On our structures, mostly of non-metals, VASP's single points repeated 133 of r²SCAN+rVV10's barriers to 0.008 eV on average (1% of their mean size), and 159 reaction energies to 0.012 eV (1%). A finer k-mesh moved such values by under 0.01 eV on average (under 1%), and by 0.17 eV at most.", "Energies are electronic ones, extrapolated to no smearing, with no zero-point, thermal or entropy terms and no spin–orbit coupling. They hold for this slab and coverage, and the slab's size wasn't varied for this case."], "doubts": ["Some of these results are doubtful; see the notes after them."], "reacting_bonds": {"site_and_mechanism": "the two groups join and leave", "bonds_to_form": ["H269–H270"], "bonds_to_break": ["Si3–H269", "Si4–H270"], "pairs_that_the_search_drew_together": ["Si4–H269"]}, "outcome": "One saddle was found on the path.", "values": [{"quantity": "barrier", "definition": "The energy of the saddle less that of the surface before the step.", "eV": {"r²SCAN+rVV10": 2.44, "HSE06-D3(BJ)": 2.4, "rev-vdW-DF2": 2.26, "RPBE": 2.27}, "agreement": "The slab's 3 methods with dispersion span 0.18 eV, or 7% of r²SCAN+rVV10's value.", "zero_point_term_to_add_eV": {"r²SCAN+rVV10": -0.11}}, {"quantity": "reverse barrier", "definition": "The energy of the saddle less that of the path's end.", "eV": {"r²SCAN+rVV10": 0.5, "HSE06-D3(BJ)": 0.48, "rev-vdW-DF2": 0.59, "RPBE": 0.64}, "agreement": "The slab's 3 methods with dispersion span 0.11 eV, or 22% of r²SCAN+rVV10's value.", "zero_point_term_to_add_eV": {"r²SCAN+rVV10": 0.0}}, {"quantity": "reaction energy", "definition": "The energy of the products apart less that of the surface before the step. It's negative where the step releases energy. The surface after is the lowest of 3 relaxed forms.", "eV": {"r²SCAN+rVV10": 1.98, "HSE06-D3(BJ)": 2.0, "rev-vdW-DF2": 1.73, "RPBE": 1.62}, "agreement": "The slab's 3 methods with dispersion agree on the sign, and span 0.27 eV, or 14% of r²SCAN+rVV10's value. RPBE, without dispersion, has the same sign as r²SCAN+rVV10.", "zero_point_term_to_add_eV": {"r²SCAN+rVV10": -0.16}}, {"quantity": "reaction energy before anything leaves", "definition": "The energy of the path's end less that of the surface before the step.", "eV": {"r²SCAN+rVV10": 1.94, "HSE06-D3(BJ)": 1.92, "rev-vdW-DF2": 1.67, "RPBE": 1.63}, "agreement": "The slab's 3 methods with dispersion agree on the sign, and span 0.27 eV, or 14% of r²SCAN+rVV10's value. RPBE, without dispersion, has the same sign as r²SCAN+rVV10.", "zero_point_term_to_add_eV": {"r²SCAN+rVV10": -0.11}}, {"quantity": "desorption energy of what leaves", "definition": "The energy of the products apart less that of the path's end. It includes the surface's relaxation afterwards, and no barrier to it was searched for.", "eV": {"r²SCAN+rVV10": 0.04, "HSE06-D3(BJ)": 0.08, "rev-vdW-DF2": 0.06, "RPBE": -0.01}, "agreement": "The slab's 3 methods with dispersion agree on the sign, and span 0.04 eV.", "zero_point_term_to_add_eV": {"r²SCAN+rVV10": -0.05}}], "rate_constants": {"about": "log₁₀ of rates in s⁻¹ over one saddle at one site, by harmonic transition-state theory. Each takes its method's energies, and r²SCAN+rVV10's quantum vibrations of the atoms that the zero-point terms cover, with those under 50 cm⁻¹ raised to that. The spread is that of the methods with dispersion. It isn't the whole error, since tunnelling, other paths, anharmonic motion and the other atoms' entropy are left out. None is given where a barrier is too low for the theory, or from a molecule that the method binds by under 3kT. They haven't been checked against measurements, and aren't rates of growth or etching.", "tables": [{"of": "From the surface before the step over the saddle.", "rates": [{"celsius": 400, "log10_per_second": {"r²SCAN+rVV10": -4.2, "HSE06-D3(BJ)": -3.9, "rev-vdW-DF2": -2.9, "RPBE": -2.9}, "spread_in_decades": 1.3}, {"celsius": 600, "log10_per_second": {"r²SCAN+rVV10": -0.1, "HSE06-D3(BJ)": 0.1, "rev-vdW-DF2": 0.9, "RPBE": 0.9}, "spread_in_decades": 1.0}, {"celsius": 800, "log10_per_second": {"r²SCAN+rVV10": 2.5, "HSE06-D3(BJ)": 2.7, "rev-vdW-DF2": 3.3, "RPBE": 3.3}, "spread_in_decades": 0.8}, {"celsius": 1000, "log10_per_second": {"r²SCAN+rVV10": 4.2, "HSE06-D3(BJ)": 4.4, "rev-vdW-DF2": 4.9, "RPBE": 4.9}, "spread_in_decades": 0.7}]}]}, "notes": ["HSE06-D3(BJ)'s values are less sure, since the program warned of the surface before the step, the saddle, the path's end and the surface after the step (dispersion reference change)."], "states": {"about": "All of these are r²SCAN+rVV10's, unless a key names another method. An atom's number is its place in the cell, and a bonded neighbour is any atom within about 1.3 times the sum of the covalent radii, which at a saddle can be a mere contact. Energies count from the surface before the step, with any arriving gas far away. An imaginary wavenumber is from DFT's curvature along a direction that the optimiser's model gave, so its size is a lower limit. Stiff vibrations are the harmonic ones above 1300 cm⁻¹, of the atoms around the reacting bonds alone. Bader's charges are left out where their basins were doubtful, and on a slab with covalent bonds between like atoms, where their signs can mislead. Löwdin's are on another scale, and are too positive by the electrons that their orbitals miss, as their mean shows. A slab's gap and edges are those of the whole thin slab at its k-points, surface states and underside included, so they aren't the material's own. Those points omit Γ, so they can overstate even the slab's gap, and serve only to compare states. Where a molecule has no bound empty level, its LUMO is a state of its box. The dipole is the whole cell's, and is positive where its positive end is on top.", "in_order": [{"state": "the surface before the step", "is": "a minimum", "energy_eV": 0.0, "lengths_Å": {"H269–H270": 3.41, "Si3–H269": 1.49, "Si4–H270": 1.49, "Si4–H269": 3.25}, "stiff_vibrations_per_cm": [2158, 2166], "bonded_neighbours_Å": {"Si3": "H269 1.49, Si4 2.41, Si27 2.43, Si31 2.46", "Si4": "H270 1.49, Si3 2.41, Si28 2.42, Si32 2.44", "H269": "Si3 1.49", "H270": "Si4 1.49"}, "loewdin_charges_e": {"Si3": 0.17, "Si4": 0.17, "H269": -0.04, "H270": -0.04, "mean of all atoms": 0.04}, "gap_eV": {"r²SCAN+rVV10": 0.39, "HSE06-D3(BJ)": 0.67}, "band_edges_from_the_vacuum_eV": {"r²SCAN+rVV10": {"highest_filled": -5.02, "lowest_empty": -4.63}, "HSE06-D3(BJ)": {"highest_filled": -5.12, "lowest_empty": -4.45}}, "dipole_e_Å": -0.29}, {"state": "the path's start", "is": "a minimum", "energy_eV": 0.0, "lengths_Å": {"H269–H270": 3.41, "Si3–H269": 1.49, "Si4–H270": 1.49, "Si4–H269": 3.25}}, {"state": "the saddle", "is": "a saddle", "energy_eV": 2.44, "lengths_Å": {"H269–H270": 0.95, "Si3–H269": 2.09, "Si4–H270": 1.69, "Si4–H269": 1.78}, "angles_deg": {"Si3–H269–H270": 147, "Si4–H270–H269": 79}, "imaginary_wavenumber_per_cm": 761, "stiff_vibrations_per_cm": [1362, 1930], "bonded_neighbours_Å": {"Si3": "Si4 2.42, Si27 2.47, Si31 2.47", "Si4": "H270 1.69, H269 1.78, Si28 2.41, Si3 2.42, Si32 2.47", "H269": "H270 0.95, Si4 1.78", "H270": "H269 0.95, Si4 1.69"}, "loewdin_charges_e": {"Si3": -0.17, "Si4": 0.24, "H269": 0.15, "H270": 0.06, "mean of all atoms": 0.04}, "gap_eV": {"r²SCAN+rVV10": 0.4, "HSE06-D3(BJ)": 0.68}, "dipole_e_Å": -0.26}, {"state": "the path's end", "is": "a minimum", "energy_eV": 1.94, "lengths_Å": {"H269–H270": 0.74, "Si3–H269": 4.81, "Si4–H270": 3.75, "Si4–H269": 3.51}, "stiff_vibrations_per_cm": [4378], "bonded_neighbours_Å": {"Si3": "Si4 2.31, Si27 2.44, Si31 2.46", "Si4": "Si3 2.31, Si28 2.35, Si32 2.42, Si59 2.86", "H269": "H270 0.74", "H270": "H269 0.74"}, "loewdin_charges_e": {"Si3": -0.1, "Si4": 0.18, "H269": 0.04, "H270": 0.03, "mean of all atoms": 0.04}, "gap_eV": {"r²SCAN+rVV10": 0.39, "HSE06-D3(BJ)": 0.65}, "dipole_e_Å": -0.38}, {"state": "the surface after the step", "is": "a minimum", "bonded_neighbours_Å": {"Si3": "Si4 2.31, Si27 2.35, Si31 2.42, Si59 2.86", "Si4": "Si3 2.31, Si28 2.44, Si32 2.46"}, "loewdin_charges_e": {"Si3": 0.18, "Si4": -0.09, "mean of all atoms": 0.04}, "gap_eV": {"r²SCAN+rVV10": 0.39, "HSE06-D3(BJ)": 0.66}, "band_edges_from_the_vacuum_eV": {"r²SCAN+rVV10": {"highest_filled": -5.06, "lowest_empty": -4.66}, "HSE06-D3(BJ)": {"highest_filled": -5.15, "lowest_empty": -4.49}}, "dipole_e_Å": -0.39, "other_bonds_since_the_reactants": "Si1–Si57, Si3–Si59, Si9–Si69 and Si11–Si71 formed, and Si2–Si57, Si10–Si69 and Si12–Si71 parted"}, {"state": "the leaving gas", "is": "a molecule of H₂", "lengths_Å": {"H269–H270": 0.74}, "stiff_vibrations_per_cm": [4431], "bonded_neighbours_Å": {"H269": "H270 0.74", "H270": "H269 0.74"}, "loewdin_charges_e": {"H269": 0.04, "H270": 0.04, "mean of all atoms": 0.04}, "homo_lumo_gap_eV": {"r²SCAN+rVV10": 10.91, "HSE06-D3(BJ)": 11.49}}]}, "structures": {"about": "Positions in Å of the reacting groups and the atoms that hold them, with the vacuum along +z. The slab is periodic in its plane, so two bonded atoms may be printed a cell apart. The minima and saddles are r²SCAN+rVV10's.", "the path's start": "Si3 8.40 15.02 14.92; Si4 10.82 14.98 14.91; Si27 7.75 13.15 13.53; Si28 11.44 13.05 13.59; Si31 7.80 17.13 13.81; Si32 11.42 17.07 13.82; Si59 9.63 13.38 12.15; H269 7.89 15.01 16.33; H270 11.30 15.01 16.33", "the saddle": "Si3 8.31 15.00 15.10; Si4 10.68 14.98 14.59; Si27 7.75 13.16 13.56; Si28 11.45 12.94 13.58; Si31 7.79 17.06 13.84; Si32 11.42 17.20 13.79; Si59 9.61 13.37 12.17; H269 10.05 15.06 16.25; H270 11.00 15.07 16.25", "the path's end": "Si3 8.34 15.01 15.03; Si4 10.56 14.94 14.40; Si27 7.73 13.15 13.57; Si28 11.49 12.93 13.62; Si31 7.79 17.09 13.84; Si32 11.43 17.12 13.80; Si59 9.61 13.39 12.20; H269 12.59 15.61 17.19; H270 13.28 15.54 16.92"}, "notes_on_the_results": {"doubts": ["Each slab's structure was made without spin, and wasn't made again where a single point found a lower state, to keep the steps buckled. ", "By the surface after the step, Si1–Si57, Si9–Si69 and Si11–Si71 formed, and Si2–Si57, Si10–Si69 and Si12–Si71 parted too. The equation doesn't show that, and the energies include it."]}, "run_times": ["relaxations with the learned potential PET-MAD and D3(BJ) (270 atoms): 145 s on 8 vCPUs (AMD EPYC).", "r²SCAN+rVV10 relaxation in our DFT code, with the learned potential PET-MAD choosing the steps, 6 runs (268 to 270 atoms): 166 to 831 s each on 16 vCPUs (AMD EPYC).", "a run of our DFT code that needed more memory, 11 runs (268 to 270 atoms): 188 to 584 s each on 16 vCPUs (AMD EPYC, Intel Xeon).", "r²SCAN+rVV10 single point in our DFT code, with a search for lower electronic states, 10 runs (268 to 270 atoms): 532 to 1,829 s each on 32 vCPUs (AMD EPYC, AMD EPYC 9755, Intel Xeon).", "search for the step's paths with the learned potential PET-MAD and D3(BJ) (270 atoms): 4,923 s on 16 vCPUs (AMD EPYC).", "r²SCAN+rVV10 search for saddles and their ends in our DFT code, with the learned potential PET-MAD choosing the steps (270 atoms): 2,853 s on 16 vCPUs (AMD EPYC).", "r²SCAN+rVV10 relaxation of a molecule in our DFT code, with the learned potential PET-MAD choosing the steps (2 atoms): 22 s on 8 vCPUs (Intel Xeon).", "r²SCAN+rVV10 single point of a molecule in our DFT code, with a search for lower electronic states (2 atoms): 14 s on 8 vCPUs (AMD EPYC).", "rev-vdW-DF2 single point of a molecule in our DFT code, with a search for lower electronic states (2 atoms): 10 s on 8 vCPUs (AMD EPYC).", "RPBE single point of a molecule in our DFT code, with a search for lower electronic states (2 atoms): 5 s on 8 vCPUs (AMD EPYC).", "HSE06-D3(BJ) single point of a molecule in our DFT code, with a search for lower electronic states (2 atoms): 9 s on 8 vCPUs (AMD EPYC).", "rev-vdW-DF2 single point in our DFT code, with a search for lower electronic states (270 atoms): 536 s on 16 vCPUs (Intel Xeon).", "RPBE single point in our DFT code, with a search for lower electronic states (270 atoms): 348 s on 16 vCPUs (AMD EPYC).", "HSE06-D3(BJ) single point in our DFT code, with a search for lower electronic states (270 atoms): 54 s on one H200.", "rev-vdW-DF2 single points on 3 structures in our DFT code, with a search for lower electronic states (270 atoms): 2,064 s on 16 vCPUs (Intel Xeon).", "RPBE single points on 3 structures in our DFT code, with a search for lower electronic states (270 atoms): 1,339 s on 16 vCPUs (AMD EPYC).", "HSE06-D3(BJ) single points on 3 structures in our DFT code, with a search for lower electronic states (270 atoms): 7,353 s on 32 vCPUs (AMD EPYC 9755).", "r²SCAN+rVV10 force constants by finite differences in our DFT code, 4 runs (268 to 270 atoms): 1,259 to 3,070 s each on 16 vCPUs (AMD EPYC, Intel Xeon).", "r²SCAN+rVV10 force constants by finite differences in our DFT code (2 atoms): 22 s on 8 vCPUs (AMD EPYC)."]}